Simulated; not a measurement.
{"material": "amorphous SiO₂/largely crystalline HfO₂ with an oxide layer of 75% V and 25% Ti", "family": "dipole layers between amorphous silica and largely crystalline hafnia", "design": {"dopant": "V", "codopant": "Ti", "share": 25}, "added_cations_1e14_per_cm2": {"Ti": 1.81, "V": 5.44}, "method": "Learned potentials made this structure. NEP89 quenched the two films, and PET-MAD relaxed them, and then, with every mass set to 25 u, melted the middle of the stack at 5000 K, held it at 3200 K for 4.5 ps, cooled it to 1400 K in 9 ps and then to 100 K, and relaxed it. r²SCAN at 500 eV (PAW, Γ point, dipole correction) then relaxed it for up to 12 steps, towards 0.12 eV/Å. Atoms tagged 0 stayed where the potentials put them, and those tagged 2 moved as one body. The undoped stacks' and crystalline oxides' values were calculated beforehand in the DFT code, with the same PAW files. A threshold shift is the vacuum step of a blank, which is the same stack with a layer of HfO₂, less this stack's.", "check_against_measurements": "This method missed its check: for six elements, differences between mean shifts were 0.32 V off, where 0.25 was allowed and predicting no change gives 0.44. That supports a large change's direction, and not its size. The other quantities are unchecked. Measured with Ti alone, in other stacks: about +0.25 V for 1 nm of its oxide (Maeng et al., Applied Physics Letters 96, 082905, 2010). No measured shift was compared for V.", "limits": "There is no silicon channel, gate metal or fixed charge, and the layer was put at the interface by hand. The potentials have no explicit long-range electrostatics. PET-MAD's energies favour large dipoles more than r²SCAN's do, so it probably exaggerates differences between layers. The slab's free faces can set its gap. The melt's height is fixed by an assumed volume for each oxide, which the added thickness mostly repeats.", "note": "This is one small glass. Its step scatters from glass to glass by 0.6 to 1.2 V, depending on the layer, so only the mean of many is a prediction. A state's shares are as the DFT code divides it among the atoms, and another division would give other shares.", "zero_of_the_shifts": "The blank only adds HfO₂ to HfO₂, which should shift nothing, yet its vacuum step lies 0.26 ± 0.05 V from that of the stack with no layer, for an unknown cause. So the zero of these shifts is unsure by about that much, and those from the blank were mostly more negative than the measured ones. This layer's mean shift is negative from the blank and positive from the stack with no layer, so the calculation doesn't show which way it moves a threshold.", "threshold_shift_of_all_cells_V": {"mean": -0.222, "standard_error": 0.061, "cells": 125, "mean_from_the_stack_with_no_layer": 0.061}, "r2SCAN": {"vacuum_step_hafnia_less_silica_eV": -1.402, "slab_gap_eV": 2.135, "highest_filled_state_shares": {"O": 0.96, "Si": 0.0, "Hf": 0.04, "V": 0.0, "Ti": 0.0}, "lowest_empty_state_shares": {"O": 0.23, "Si": 0.0, "Hf": 0.02, "V": 0.74, "Ti": 0.0}, "threshold_shift_V": -0.158, "largest_force_left_eV_per_angstrom": 0.112, "dopants": {"Ti": {"effective_coordination_number": 4.61, "oxygen_bond_angstrom": 1.871, "share_of_its_oxygens_on_Si": 0.3, "share_of_its_oxygens_on_Hf": 0.7}, "V": {"effective_coordination_number": 3.72, "oxygen_bond_angstrom": 1.718, "share_of_its_oxygens_on_Si": 0.04, "share_of_its_oxygens_on_Hf": 0.7}}, "Si_O_Si_bridges": 46, "oxygens_on_one_Si": 4, "O_O_bonds": 0}, "structure_from_the_learned_potentials": {"cell_angstrom": [10.5, 10.5, 30.0], "elements": "O O Si O O O O Si Si O O Si O O O Si O O Si Si Si O O Si O O O Si O O Si Si O O O O O Si Si O O O Si Si O O Si O O Si O O O O O O O O O Si O Si Si O O O O Si Si O O Si O Hf O Hf O Hf Hf O O Hf Hf O O O O Hf O O O O O O O Hf O Hf O Hf O Hf O O Hf O O Hf O O O Hf O Hf O O O O O Hf O O O Hf O O O O Hf Hf O Hf Hf Hf O O O Hf O O O O O Hf V O O V O O O O O O Ti O V O O Ti O O O O O O V O V V O", "tags": "011101000101001110010010000011001100010010101110111010100001101011110111112211121121222211222112111112122111222222221111121112121221121222211222111111111111111111111111111", "positions_angstrom": [[2.293, 9.936, 7.304], [8.066, 0.645, 9.843], [5.61, 7.647, 12.387], [3.117, 4.955, 11.062], [10.026, 10.475, 7.509], [9.706, 7.432, 12.03], [7.614, 9.796, 6.2], [3.198, 8.731, 6.71], [0.568, 2.601, 8.777], [5.336, 8.908, 17.02], [9.346, 1.275, 5.412], [4.501, 10.258, 11.658], [1.461, 1.271, 8.785], [9.196, 4.045, 5.544], [5.848, 3.867, 12.839], [6.406, 6.24, 9.885], [7.209, 7.884, 12.537], [6.15, 9.936, 8.356], [1.002, 10.329, 8.203], [7.011, 4.16, 11.76], [3.392, 6.002, 7.586], [3.493, 7.612, 7.862], [8.022, 5.32, 12.322], [0.441, 7.893, 5.909], [5.853, 1.203, 6.394], [0.282, 7.858, 7.551], [1.754, 5.787, 7.652], [6.083, 5.442, 6.851], [7.882, 6.842, 10.225], [5.797, 0.253, 10.871], [0.398, 6.431, 8.361], [9.341, 2.633, 6.333], [6.315, 4.706, 10.402], [3.402, 2.489, 10.316], [2.081, 8.043, 5.637], [0.166, 2.857, 7.235], [4.703, 9.292, 6.228], [3.032, 3.99, 9.757], [6.062, 10.117, 6.739], [10.09, 9.16, 5.328], [3.125, 4.722, 13.761], [6.029, 2.026, 8.855], [2.262, 4.608, 12.416], [9.2, 10.286, 6.104], [0.934, 9.412, 9.539], [1.48, 3.823, 9.294], [1.846, 9.621, 10.85], [9.614, 5.577, 7.766], [1.536, 0.606, 11.466], [2.644, 1.805, 11.628], [9.885, 2.463, 9.871], [6.267, 6.156, 8.294], [5.181, 6.597, 13.535], [4.55, 5.86, 6.385], [3.441, 9.692, 10.556], [10.116, 6.56, 5.397], [7.469, 5.895, 6.078], [5.995, 3.833, 6.855], [8.076, 2.392, 7.313], [6.491, 0.576, 9.478], [4.862, 9.052, 12.661], [9.087, 5.544, 6.189], [8.798, 1.724, 10.805], [3.85, 4.76, 8.555], [1.594, 8.281, 11.738], [1.068, 5.693, 12.397], [5.373, 7.115, 10.83], [0.648, 6.982, 11.511], [6.465, 2.39, 7.337], [7.776, 2.812, 11.396], [0.537, 6.556, 9.94], [8.238, 6.864, 11.827], [6.289, 7.072, 20.64], [7.968, 0.646, 20.38], [4.631, 0.555, 22.662], [8.123, 1.817, 24.241], [6.374, 4.533, 21.049], [1.099, 5.943, 20.514], [2.564, 3.164, 19.354], [6.369, 2.968, 24.67], [2.964, 7.146, 20.865], [6.176, 8.617, 19.267], [9.869, 4.403, 23.139], [9.864, 4.962, 21.073], [4.631, 5.805, 22.657], [9.876, 0.526, 24.616], [1.12, 0.56, 22.658], [4.625, 7.064, 24.239], [2.903, 9.796, 21.063], [0.246, 4.885, 16.197], [9.879, 8.218, 24.668], [8.127, 8.533, 22.855], [4.628, 8.532, 22.85], [10.158, 10.232, 14.578], [2.994, 1.845, 20.894], [4.624, 1.817, 24.241], [6.349, 9.797, 20.988], [4.691, 5.742, 20.501], [4.517, 7.197, 18.805], [7.73, 0.979, 17.053], [6.65, 0.116, 18.696], [1.121, 1.818, 24.24], [7.92, 4.986, 19.151], [1.12, 3.284, 22.849], [1.122, 7.068, 24.235], [4.09, 1.649, 18.547], [9.33, 0.982, 12.155], [1.261, 0.54, 20.57], [6.38, 0.527, 24.613], [4.623, 3.279, 22.847], [2.873, 5.775, 24.601], [9.876, 9.655, 23.142], [8.119, 5.81, 22.658], [2.872, 4.398, 23.136], [8.121, 3.283, 22.851], [1.115, 5.808, 22.655], [5.187, 4.064, 15.594], [1.348, 9.545, 19.178], [8.057, 8.021, 19.084], [9.921, 8.909, 18.86], [1.018, 1.971, 19.303], [2.873, 8.215, 24.667], [3.304, 6.563, 16.3], [4.933, 3.208, 17.305], [10.118, 7.37, 20.299], [6.374, 5.775, 24.614], [8.571, 2.589, 20.097], [6.373, 8.217, 24.672], [1.793, 5.457, 17.216], [6.379, 9.65, 23.144], [8.131, 0.56, 22.66], [4.626, 0.766, 20.518], [8.322, 6.319, 20.566], [6.372, 4.402, 23.141], [6.254, 1.95, 20.602], [9.871, 2.969, 24.668], [2.873, 0.526, 24.609], [8.125, 7.065, 24.242], [2.872, 2.967, 24.666], [2.847, 4.588, 20.946], [9.822, 10.152, 20.931], [1.126, 8.535, 22.844], [9.87, 5.776, 24.611], [2.876, 9.651, 23.142], [9.396, 1.146, 13.912], [3.843, 1.033, 12.431], [6.815, 2.828, 18.095], [9.571, 3.626, 15.732], [10.348, 8.396, 16.993], [3.186, 10.474, 16.556], [8.005, 9.637, 16.272], [6.016, 6.322, 16.726], [2.901, 3.764, 17.313], [9.198, 2.38, 16.877], [2.827, 8.375, 19.549], [1.843, 3.028, 12.332], [4.526, 0.107, 17.358], [5.596, 1.251, 16.493], [9.044, 0.228, 18.594], [4.911, 4.851, 14.019], [7.97, 1.247, 14.736], [9.039, 7.597, 14.769], [10.199, 2.624, 14.319], [8.22, 4.317, 15.307], [1.779, 7.045, 18.64], [1.166, 4.646, 18.974], [7.203, 3.486, 19.69], [4.721, 4.324, 19.038], [4.74, 7.218, 16.982], [9.409, 8.887, 15.596], [4.263, 9.689, 19.104]]}, "structure_after_r2SCAN": {"cell_angstrom": [10.5, 10.5, 30.0], "elements": "O O Si O O O O Si Si O O Si O O O Si O O Si Si Si O O Si O O O Si O O Si Si O O O O O Si Si O O O Si Si O O Si O O Si O O O O O O O O O Si O Si Si O O O O Si Si O O Si O Hf O Hf O Hf Hf O O Hf Hf O O O O Hf O O O O O O O Hf O Hf O Hf O Hf O O Hf O O Hf O O O Hf O Hf O O O O O Hf O O O Hf O O O O Hf Hf O Hf Hf Hf O O O Hf O O O O O Hf V O O V O O O O O O Ti O V O O Ti O O O O O O V O V V O", "tags": "011101000101001110010010000011001100010010101110111010100001101011110111112211121121222211222112111112122111222222221111121112121221121222211222111111111111111111111111111", "positions_angstrom": [[2.293, 9.936, 7.304], [8.074, 0.647, 9.849], [5.647, 7.65, 12.379], [3.158, 4.932, 11.066], [10.026, 10.475, 7.509], [9.733, 7.395, 12.055], [7.614, 9.796, 6.2], [3.198, 8.731, 6.71], [0.568, 2.601, 8.777], [5.514, 9.055, 17.061], [9.346, 1.275, 5.412], [4.521, 10.245, 11.652], [1.461, 1.271, 8.785], [9.196, 4.045, 5.544], [5.853, 3.854, 12.837], [6.43, 6.228, 9.882], [7.243, 7.884, 12.531], [6.15, 9.936, 8.356], [1.002, 10.329, 8.203], [7.017, 4.15, 11.757], [3.392, 6.002, 7.586], [3.493, 7.612, 7.862], [8.017, 5.313, 12.324], [0.441, 7.893, 5.909], [5.853, 1.203, 6.394], [0.282, 7.858, 7.551], [1.754, 5.787, 7.652], [6.083, 5.442, 6.851], [7.907, 6.824, 10.225], [5.816, 0.238, 10.869], [0.398, 6.431, 8.361], [9.341, 2.633, 6.333], [6.337, 4.692, 10.391], [3.419, 2.47, 10.3], [2.081, 8.043, 5.637], [0.166, 2.857, 7.235], [4.703, 9.292, 6.228], [3.042, 3.975, 9.754], [6.062, 10.117, 6.739], [10.09, 9.16, 5.328], [3.164, 4.718, 13.776], [6.029, 2.026, 8.855], [2.309, 4.592, 12.422], [9.2, 10.286, 6.104], [0.949, 9.409, 9.537], [1.49, 3.814, 9.304], [1.864, 9.606, 10.845], [9.614, 5.577, 7.766], [1.563, 0.589, 11.469], [2.674, 1.788, 11.617], [9.882, 2.481, 9.866], [6.267, 6.156, 8.294], [5.225, 6.606, 13.535], [4.55, 5.86, 6.385], [3.46, 9.68, 10.55], [10.116, 6.56, 5.397], [7.469, 5.895, 6.078], [5.995, 3.833, 6.855], [8.076, 2.392, 7.313], [6.5, 0.577, 9.474], [4.882, 9.044, 12.658], [9.087, 5.544, 6.189], [8.812, 1.726, 10.803], [3.85, 4.76, 8.555], [1.612, 8.265, 11.729], [1.112, 5.676, 12.398], [5.403, 7.104, 10.832], [0.67, 6.96, 11.514], [6.465, 2.39, 7.337], [7.793, 2.803, 11.413], [0.542, 6.542, 9.942], [8.262, 6.851, 11.825], [6.475, 7.249, 20.691], [8.167, 0.824, 20.431], [4.839, 0.738, 22.707], [8.331, 2.0, 24.286], [6.611, 4.726, 21.088], [1.296, 6.105, 20.551], [2.752, 3.307, 19.398], [6.577, 3.151, 24.715], [3.147, 7.322, 20.928], [6.385, 8.766, 19.313], [10.077, 4.585, 23.184], [10.065, 5.124, 21.11], [4.838, 5.988, 22.702], [10.084, 0.709, 24.66], [1.327, 0.743, 22.703], [4.833, 7.247, 24.283], [3.112, 9.967, 21.104], [0.496, 4.938, 16.186], [10.086, 8.4, 24.713], [8.334, 8.716, 22.9], [4.836, 8.714, 22.895], [10.277, 10.283, 14.576], [3.198, 2.01, 20.936], [4.832, 2.0, 24.286], [6.554, 9.976, 21.029], [4.9, 5.894, 20.542], [4.696, 7.349, 18.857], [7.92, 1.112, 17.092], [6.841, 0.267, 18.734], [1.328, 2.0, 24.285], [8.122, 5.152, 19.178], [1.328, 3.467, 22.894], [1.33, 7.251, 24.28], [4.305, 1.805, 18.59], [9.405, 1.006, 12.142], [1.458, 0.689, 20.612], [6.587, 0.71, 24.658], [4.831, 3.462, 22.891], [3.08, 5.958, 24.646], [10.084, 9.837, 23.187], [8.326, 5.993, 22.703], [3.079, 4.581, 23.181], [8.328, 3.466, 22.896], [1.322, 5.991, 22.7], [5.361, 4.217, 15.634], [1.528, 9.678, 19.242], [8.252, 8.165, 19.136], [10.107, 9.055, 18.895], [1.228, 2.102, 19.33], [3.081, 8.398, 24.712], [3.54, 6.645, 16.362], [5.15, 3.362, 17.356], [10.31, 7.521, 20.344], [6.582, 5.958, 24.659], [8.783, 2.76, 20.143], [6.581, 8.4, 24.717], [1.983, 5.582, 17.258], [6.586, 9.833, 23.189], [8.339, 0.742, 22.705], [4.829, 0.928, 20.563], [8.513, 6.473, 20.615], [6.58, 4.585, 23.186], [6.454, 2.125, 20.631], [10.078, 3.152, 24.713], [3.081, 0.708, 24.654], [8.332, 7.248, 24.287], [3.08, 3.149, 24.711], [3.058, 4.759, 20.977], [10.02, 10.325, 20.974], [1.333, 8.717, 22.889], [10.077, 5.959, 24.656], [3.084, 9.833, 23.186], [9.545, 1.209, 13.895], [3.87, 1.021, 12.426], [7.048, 2.988, 18.121], [9.813, 3.692, 15.697], [10.5, 8.509, 17.033], [3.38, 10.668, 16.616], [8.165, 9.774, 16.316], [6.249, 6.454, 16.875], [3.123, 3.918, 17.383], [9.398, 2.494, 16.871], [3.021, 8.525, 19.598], [1.897, 3.016, 12.334], [4.729, 0.26, 17.41], [5.802, 1.387, 16.534], [9.228, 0.374, 18.645], [4.956, 4.868, 14.023], [8.13, 1.346, 14.702], [9.111, 7.683, 14.841], [10.409, 2.665, 14.292], [8.484, 4.408, 15.242], [1.972, 7.188, 18.686], [1.361, 4.79, 19.017], [7.413, 3.652, 19.718], [4.983, 4.487, 19.084], [4.956, 7.349, 17.04], [9.541, 8.977, 15.636], [4.461, 9.846, 19.143]]}, "run_times": ["melt and quench of 2 cells with the learned potential PET-MAD, 64 runs (171 atoms): 2,806 to 5,474 s each on 4 vCPUs (AMD EPYC, Intel Xeon).", "r²SCAN relaxation, 127 runs (171 atoms): 115 to 875 s each on 16 vCPUs (AMD EPYC, Intel Xeon).", "HSE06 single point, 4 runs (171 atoms): 516 to 1,240 s each on 16 vCPUs (AMD EPYC, Intel Xeon)."]}